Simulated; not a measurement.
{"formula": "C8H4N8Tl2", "space_group": "C2/c", "property": "band gap", "method": {"name": "HSE06, without phonons or spin–orbit coupling, but for the values that name the coupling", "program": "dft", "known_error": "In our tests on 150 semiconductors to which it gave 1 to 4 eV, HSE06 missed the measured gap by 0.3 eV on average, and was up to about 1 eV too narrow in ionic ones."}, "notes": ["HSE06's band edges were sought on its k-mesh, at points where the ground state's bands lie at or near their edges, and where its own levels pointed to a narrower gap. So a place that symmetry doesn't fix is usually taken from those bands, and is only rough.", "The change that spin–orbit coupling makes to the gap is from HSE06 made self-consistent with it.", "In our tests on 16 gaps under 4 eV, HSE06 with the coupling was 0.2 eV narrower than measured on average, and it can be 1 eV narrower in an ionic crystal.", "Coordinates of k are in the reciprocal axes of the conventional cell."], "structure": {"cell": {"a": 24.369, "b": 3.806, "c": 12.757, "beta": 116.99}, "sites": [["Tl", "8f", 0.0554, 0.0117, 0.425], ["C", "8f", 0.1404, 0.4086, 0.2906], ["C", "8f", 0.1962, 0.3289, 0.3972], ["C", "8f", 0.2015, 0.4177, 0.5079], ["C", "8f", 0.2455, 0.1598, 0.3906], ["N", "8f", 0.0496, 0.4177, 0.6759], ["N", "8f", 0.0736, 0.4372, 0.112], ["N", "8f", 0.0907, 0.4317, 0.7888], ["N", "8f", 0.1304, 0.325, 0.1813], ["H", "8f", 0.1646, 0.4458, 0.016], ["H", "8f", 0.2419, 0.0867, 0.3056]], "relaxed_in": "r²SCAN+rVV10", "starting_structure": "a measured one from the Crystallography Open Database"}, "values": {"band_gap_eV": 3.84, "gap_type": "indirect", "valence_top_at": "near k = (0.7, 0, 0.21)", "conduction_bottom_at": "zone-boundary point k = (0.5, 0.5, −0.5)", "least_direct_gap_eV": 3.92, "least_direct_gap_at": "near k = (0.67, 0, 0.33)", "band_gap_with_spin_orbit_eV": 3.69, "least_direct_gap_with_spin_orbit_eV": 3.9}, "ground_state": {"method": "r²SCAN+rVV10", "program": "dft", "energy_above_hull_meV_per_atom": 243, "band_gap_eV": 3.17, "band_gap_with_spin_orbit_eV": 3.03, "magnetic_order": "none"}, "run_times": {"this_property": ["HSE06 single point with band energies, 2 runs (44 atoms): 32 s (10 k-points, bands at 4 k-points) and 53 s (15 k-points, bands at 9 k-points) on 16 vCPUs (AMD EPYC).", "HSE06+SOC single point with band energies (44 atoms, 10 k-points, bands at 4 k-points): 3.1 min on 32 vCPUs (AMD EPYC).", "Together these used 2.1 vCPU-hours."]}}